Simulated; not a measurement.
{"formula": "La3BeAlS7", "space_group": "P6_3", "property": "point defect", "of": {"defect": "F on S's site", "site": ["S", "6c", 0.1125, 0.5925, 0.2845]}, "method": {"name": "r²SCAN supercell at one k-point, searched from several starting structures in PBEsol, corrected for its size, and set against HSE06's band edges", "program": "VASP 6.6.1, with our DFT code for the band edges and the permittivity, and pydefect 0.10.1 for the correction"}, "notes": ["Charges from +1 to −1 were calculated, in a supercell of 48 atoms whose images lie 10.2 Å apart. There, at one mean-value k-point, away from Γ, VASP relaxed twelve defect structures with PBEsol, and then, with r²SCAN, the best at each charge that the defect held. A relaxation stops, often at its first step in the second functional, once it is predicted to gain under 4 meV more in the first or 8 meV in the second, and that gain is counted. One that runs out of steps may have up to 50 meV left. The size correction (after Kumagai and Oba) uses a static permittivity of 16.6 to 19.7 by axis. Of three sites it is on the one that is lowest at a charge of +1, by 0.44 and 0.62 eV in PBEsol. Its other charges were started only there, and on another site its levels may differ.", "The remaining notes are on the crystal's structure and ground state.", "The gap in r²SCAN is typically 20 to 30% too narrow, by our tests."], "caution": "Some of these results are doubtful; see the notes after them.", "values": {"host_band_gap_eV": 3.01, "stable_charges": [1, 0], "further_charges_may_be_stable": true, "transition_levels": [{"charges": "+1/0", "above_valence_band_eV": null, "below_conduction_band_eV": null}], "formation_energy_with_fermi_level_at_valence_band_top_eV": {"+1": -1.37, "0": null}, "formation_energy_with_fermi_level_in_mid_gap_eV": 0.14, "growth_for_these_energies": {"favours_the_defect": "most", "chemical_potentials_from_elements_at_0_K_eV": {"F": -5.24, "S": -2.31}, "in_equilibrium_with": ["the phases into which the crystal would decompose, in its place", "elemental Al", "solid La₂S₃ from the Materials Project", "solid La₉Al₅S₂₁ from the Materials Project", "solid LaSF from the Materials Project"]}, "unpaired_electrons": {"+1": 0, "0": 1}}, "structure": {"cell": {"a": 10.198, "c": 5.989}, "sites": [["La", "6c", 0.1411, 0.3916, 0], ["Be", "2b", "1/3", "2/3", 0.4126], ["Al", "2a", 0, 0, 0.2956], ["S", "2b", "1/3", "2/3", 0.7633], ["S", "6c", 0.0785, 0.2153, 0.5527], ["S", "6c", 0.1125, 0.5925, 0.2845]], "relaxed_in": "r²SCAN", "starting_structure": "a calculated one from the Materials Project"}, "ground_state": {"method": "r²SCAN", "program": "our DFT code", "energy_above_hull_meV_per_atom": 66, "magnetic_order": "none"}, "notes_on_the_results": {"notes": ["Aligned by the mean electrostatic potential, HSE06's valence-band top lies 0.34 eV below r²SCAN's, and its conduction-band bottom 0.14 eV above r²SCAN's, whose gap is 2.53 eV with the supercell's settings. Unless it is said below, a deep level stays put while those edges move, so its depth changes by that edge's shift.", "It isn't known whether the defect can turn negative.", "At a charge of +1, it has 1 Be at 1.65 Å and 2 La at 2.58 to 2.74 Å, where S had 1 Be at 2.13 Å and 3 La at 2.79 to 2.97 Å (of which 1 La is now 3.78 Å away), and lies 0.6 Å off the site. At a charge of 0 the defect has the localised electron. It is shared by two La, which close from 4.62 to 4.30 Å and hold 43% and 27% of its orbital.", "These energies put the crystal 65 meV per atom above its competing phases of other formulas, so it is taken as level with them, which narrows the chemical potentials' range or fixes them.", "The following capture's numbers are only for information, and aren't settled, since the energy of one of its two charges isn't. At a charge of 0 the defect can capture a hole from the valence-band top, which frees 2.69 eV. The atoms then move, by 3.6 amu^½ Å in mass-weighted distance, and give 0.37 eV to phonons, so the emission peaks at 2.32 eV. Of that relaxation, 0.17 eV is the correction for the cell's size, mostly for the ions' polarisation beyond it. The motion and its forces are only those within the cell. By the forces that set off that motion, the phonons' mean energy is 28 meV, and so the Huang–Rhys factor is 13. That makes the band 0.24 eV wide at half its height in the cold, and 0.34 eV at 300 K. The two states' parabolas cross 3.6 eV up, which is the classical barrier to capture without light. Any error in HSE06's gap passes into these energies.", "Much of the conduction-band bottom lies on La, whose 4f levels r²SCAN misplaces, so the defect's levels are less sure than usual.", "These further numbers aren't settled. A state at a charge of −1 isn't counted, since this method can't put a further, loosely held electron on the same footing as the trapped first one. If it is counted, then by r²SCAN's own states, at +1 and −1, without the trapped one, (+1/−1) lies 0.08 eV below the conduction-band bottom.", "At a charge of 0 the electron settles on La, whose empty 4f levels r²SCAN puts too low, so that charge's energy and levels aren't settled.", "These numbers aren't settled, and are only for information. With the Fermi level at the valence-band top, the formation energy came out at 1.33 eV at a charge of 0. A localised carrier's energy is from an orbital of the distorted cell without it, and moves with its band edge from r²SCAN to HSE06. Counted from the valence-band top, the runs put the level (+1/0) at 2.69 eV.", "F₂ is taken as no richer than at 1000 K and 1 bar, and all else is at 0 K. With the Fermi level less than 1.37 eV above the valence-band top its energy is below zero, so it would form until it had pushed the Fermi level back. No growth is in equilibrium with so unstable a crystal. Its own atoms' chemical potentials are on average 0.07 eV higher than those that are used, and one element's may be many times that, which would shift the formation energies, but not the levels.", "Only the nearest neighbours are listed, so longer bonds may be left out. HSE06 often makes so wide a gap too narrow, by a few tenths of an eV or, in the widest, by over 2 eV, so levels may lie further from one edge or both than is given, and one just inside the true gap may be missed. The edges' error also passes into the formation energies of charged states, and of those with a shallow or localised carrier.", "The remaining notes are on the crystal's structure and ground state.", "The crystal lies 66 meV per atom above another structure of this formula, one from the Materials Project in space group P6_3 too but with its atoms arranged differently."], "on_the_method": {"known_error": "Twenty donors' levels were 0.15 eV from measured ones on average, but the seven deeper than 0.1 eV were 0.4 off and the worst 1.4; formation energies were 0.5 eV off for Schottky and Frenkel pairs, nearly all in halides, and a like calculation of neutral oxygen vacancies was 0.8 eV off."}}, "run_times": {"this_property": ["Our DFT code, r²SCAN single point (24 atoms, 36 k-points): 31 s on 4 vCPUs (Intel Xeon).", "Our DFT code, HSE06 single point with band energies (24 atoms, 36 k-points, bands at 2 k-points): 1.7 min on 32 vCPUs (AMD EPYC).", "Our DFT code, r²SCAN single point with band energies (24 atoms, 45 k-points, bands at 4 k-points): 39 s on 4 vCPUs (Intel Xeon).", "Our DFT code, r²SCAN DFPT Γ-point phonons, permittivity and Born charges with their ground state (24 atoms, 45 k-points, further k-points of its own for the field's response): 2.8 min on 16 vCPUs (Intel Xeon).", "pydefect, finite-size charge corrections, 16 runs: 1 to 5 s each on 4 vCPUs (AMD EPYC), summing to 35 s.", "Its runs, timed or not, include those on the perfect crystal, and any on an element, but not those behind its hull of competing phases."]}}